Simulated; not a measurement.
{"property": "core-level binding energies and their shifts (XPS)", "surface": "bare RuAl(110)", "species": "WCl6 (tungsten hexachloride), adsorbed whole. 2 of its Cl are each bonded to 1 Ru of the surface; 1 of its Cl is bonded to 1 Al and 2 Ru of the surface.", "structure_from": "r²SCAN+rVV10 in our DFT code relaxed it, after a search with a learned potential. It's a structure in which the adsorbate stays whole, but not the lowest.", "series": ["Core levels after adsorption of compounds of W on bare RuAl(110), changing the ligands", "Core levels after adsorption of WCl6 on bare silicides and aluminides, changing the compound"], "slab": "The slab was cut from the bulk crystal, with 4 atomic layers. The lowest 2 are held at the bulk's places. Here its cell has 32 Ru, 32 Al, W and 6 Cl in all, on 1.00 nm², which makes 1.00 of the added species per nm².", "definition": "A binding energy is the energy that takes one electron out of that atom's core shell, with the other electrons relaxed and the nuclei held, as in the main line of an X-ray photoelectron spectrum (XPS). It counts from the Fermi level. For a shift from a gas, the clean face's work function is added. A shift is this line less the other, so that a positive one is a higher binding energy. Its initial-state part is the change in the depth of the shell's Kohn–Sham level without a hole, and its final-state part is the rest, which is negative where the hole is better screened. Satellites, multiplets and vibrations are left out.", "method": "Plane-wave PAW DFT in VASP 6.6.1, in r²SCAN, RPBE and PBEsol, all on that one structure, with a cutoff of 450 eV, real-space projectors, Gaussian smearing of 0.15 eV, a Γ-centred 3×3 mesh, and the Coulomb kernel cut off across the vacuum. The PAW files are Ru, Al_GW, W_sv_GW and Cl_GW. Each energy is the difference of two self-consistent total energies, with and without the hole (ΔSCF). The hole is spherical and has no spin, and the rest of the core is frozen. The runs have no spin. The electron goes to the Fermi level. Our own classical correction, for a charge and its mirror image with the calculated dipole, takes out the repulsion of the hole's periodic images. Charges are Bader's, from critic2, and count the hole's own. They're only a rough guide to a shift, since a hole makes its atom's basin swell, and the border between two atoms of one element moves easily. So a species' gain of Bader electrons overstates what the hole draws from the slab, most of all where its atom is bonded to the surface. A bond here is a distance within about 0.4 Å of the sum of two covalent radii.", "scale": "The calculation gives only differences, so each functional is made to match one measured line of each element, which no shift depends on: W 4f7/2 at 31.4 eV from the Fermi level in tungsten (as given by the X-Ray Data Booklet); Cl 2p3/2 at 207.39 eV in HCl gas (as given by Beach, 1985); Ru 3d5/2 at 280 eV from the Fermi level in ruthenium (as given by the X-Ray Data Booklet); Al 2p3/2 at 72.7 eV from the Fermi level in aluminium (as given by Preobrajenski et al., 2021).", "known_errors": "Our lab check was on faces of metals, clean and with atoms or small molecules. r²SCAN missed 19 measured shifts of the substrate's own top atoms by 0.07 eV on average, or 20% of their mean size (RPBE by 0.06 eV and PBEsol by 0.06 eV), and by 0.1 at most, and had the right sign in 15 of the 15 of 0.2 eV or more. It missed 34 binding energies by 0.20 eV on average, or 0.05% (RPBE by 0.26 eV and PBEsol by 0.27 eV), and by 0.7 at most. In a change of those from one species or surface to another it missed by 0.29 eV, or 23% of the changes' mean size. That met our own marks. It had no case like this one, with such a species on this sort of substrate, so these values' errors may be larger. A transition metal's own line in a compound is less sure: r²SCAN missed 6 measured shifts of Ti, Cr, Fe and Co between gases by 0.45 eV on average, or 18% (HSE06 by 0.30 eV). The scale of W, Ru and Al is set in a metallic crystal, and carries over to other materials less well. On such scales r²SCAN's binding energies of gases were off from measurements by -0.1 to +0.1 eV for Sn, -1.2 to -0.3 eV for Ti, -1.1 to -0.3 eV for Cr, +0.3 to +0.4 eV for Fe and +0.2 to +0.9 eV for Co (at most 0.3%), and no other element was tested. A distance between such a line and another element's has that error too, and shifts between like compounds should be surer. On the molecules by which we chose the PAW files, r²SCAN's shifts differed on average from those of all-electron PySCF, whose whole core relaxes, by 0.07 eV for W (1%; 4 molecules; 0.03 eV in the final-state part alone), 0.09 eV for Cl (3%; 7 molecules; 0.03 eV in the final-state part alone), 0.34 eV for Ru (5%; 3 molecules; 0.07 eV in the final-state part alone) and 0.15 eV for Al (6%; 6 molecules; 0.09 eV in the final-state part alone). In tests on Al, Cu or Ru, a line moved by 0.02 eV on average and 0.07 at most with the holes twice as far apart, at the same coverage (6 holes, in PBEsol); by 0.01 eV on average and 0.02 at most with a finer k-mesh (6 holes, in PBEsol); by 0.04 eV on average and 0.14 at most with a cutoff of 600 eV and exact projectors (6 holes, in r²SCAN). At the top of a tall species the holes' distance moved one by 0.11 eV. No thicker slab of a metal was tested. No shift of a surface species from a free molecule was checked against measurements, and such a one also has the error of the face's vacuum level. The lines are for this coverage, and include the field of the species in the other cells. In three PBEsol tests outside metals, a quarter of the coverage moved a line by 0.14 to 0.37 eV, or 14 to 27% of the species' change to the vacuum level. A line also depends on its structure: bonds 0.02 Å shorter moved one molecule's Hf 4f by 0.22 eV.", "substrate": {"about": "Its own lines are of a hole in a supercell of 128 atoms of the bulk crystal, at the slab's calculated lattice. The scales' crystals have lattices of their own, so even a pure metal's line can differ a little from the one that sets its scale.", "binding_energy_eV": {"Ru 3d5/2": {"r²SCAN": 278.67, "RPBE": 278.71, "PBEsol": 278.68}, "Al 2p3/2": {"r²SCAN": 71.62, "RPBE": 71.71, "PBEsol": 71.67}}, "clean_face's_work_function_eV": {"r²SCAN": 4.75, "RPBE": 4.58, "PBEsol": 4.8}, "work_function_with_the_species_in_r²SCAN_eV": 5.47}, "lines": [{"line": "W 4f7/2", "atom": "W1", "which_is": "W in WCl6, bonded to 6 Cl", "atoms_like_it_with_itself": 1, "bond_lengths_ang": {"Cl": [2.26, 2.28, 2.28, 2.38, 2.38, 2.51]}, "height_over_the_clean_face's_outermost_heavy_atom_ang": 3.8, "binding_energy_eV": {"r²SCAN": 32.71, "RPBE": 32.62, "PBEsol": 32.61}, "shifts": [{"from": "free WCl6's W bonded to 6 Cl", "eV": {"r²SCAN": -5.71, "RPBE": -5.44, "PBEsol": -5.21}, "initial-state_part_in_r²SCAN_eV": -2.4, "final-state_part_in_r²SCAN_eV": -3.31}], "in_r²SCAN": {"bader_charge_without_and_with_the_hole_e": [2.11, 1.66], "species'_gain_of_bader_electrons_with_the_hole": 1.16, "correction_for_the_hole's_images_already_included_eV": -0.01}}, {"line": "Cl 2p3/2", "atom": "Cl2", "which_is": "Cl in WCl6, bonded to W, and to Al and 2 Ru of the surface", "atoms_like_it_with_itself": 1, "bond_lengths_ang": {"W": [2.51], "surface Al": [2.54], "surface Ru": [2.58, 2.58]}, "height_over_the_clean_face's_outermost_heavy_atom_ang": 2.0, "binding_energy_eV": {"r²SCAN": 199.41, "RPBE": 199.44, "PBEsol": 199.51}, "shifts": [{"from": "free WCl6's Cl bonded to W", "eV": {"r²SCAN": -1.53, "RPBE": -1.56, "PBEsol": -1.38}, "initial-state_part_in_r²SCAN_eV": 0.71, "final-state_part_in_r²SCAN_eV": -2.24}], "in_r²SCAN": {"bader_charge_without_and_with_the_hole_e": [-0.66, -0.14], "species'_gain_of_bader_electrons_with_the_hole": 0.65, "correction_for_the_hole's_images_already_included_eV": 0.0}}, {"line": "Cl 2p3/2", "atom": "Cl3", "which_is": "Cl in WCl6, bonded to W, and to Ru of the surface", "atoms_like_it_with_itself": 2, "bond_lengths_ang": {"W": [2.38], "surface Ru": [2.4]}, "height_over_the_clean_face's_outermost_heavy_atom_ang": 2.5, "binding_energy_eV": {"r²SCAN": 198.76, "RPBE": 198.83, "PBEsol": 198.89}, "shifts": [{"from": "free WCl6's Cl bonded to W", "eV": {"r²SCAN": -2.18, "RPBE": -2.17, "PBEsol": -2.0}, "initial-state_part_in_r²SCAN_eV": 0.03, "final-state_part_in_r²SCAN_eV": -2.21}], "in_r²SCAN": {"bader_charge_without_and_with_the_hole_e": [-0.53, -0.05], "species'_gain_of_bader_electrons_with_the_hole": 0.73, "correction_for_the_hole's_images_already_included_eV": 0.0}}, {"line": "Cl 2p3/2", "atom": "Cl4", "which_is": "Cl in WCl6, bonded to W", "atoms_like_it_with_itself": 3, "bond_lengths_ang": {"W": [2.28]}, "height_over_the_clean_face's_outermost_heavy_atom_ang": 4.7, "doubt": "The hole draws much of an electron from the slab, although it lies over 4 Å above the surface. That state may be weak in a spectrum, whose main line would then lie higher.", "binding_energy_eV": {"r²SCAN": 197.92, "RPBE": 198.04, "PBEsol": 198.08}, "shifts": [{"from": "free WCl6's Cl bonded to W", "eV": {"r²SCAN": -3.02, "RPBE": -2.96, "PBEsol": -2.81}, "initial-state_part_in_r²SCAN_eV": -0.86, "final-state_part_in_r²SCAN_eV": -2.16}], "in_r²SCAN": {"bader_charge_without_and_with_the_hole_e": [-0.46, 0.03], "species'_gain_of_bader_electrons_with_the_hole": 0.9, "correction_for_the_hole's_images_already_included_eV": -0.02}}, {"line": "Ru 3d5/2", "atom": "Ru5", "which_is": "surface Ru bonded to 6 Al and 4 Ru, and to Cl of the species", "atoms_like_it_with_itself": 4, "bond_lengths_ang": {"Al": [2.55, 2.57, 2.58, 2.59, 2.63, 2.64], "Ru": [2.89, 3.01, 3.02, 3.05], "species Cl": [2.58]}, "height_over_the_clean_face's_outermost_heavy_atom_ang": 0.1, "binding_energy_eV": {"r²SCAN": 278.58, "RPBE": 278.63, "PBEsol": 278.62}, "shifts": [{"from": "the substrate's own line", "eV": {"r²SCAN": -0.08, "RPBE": -0.08, "PBEsol": -0.06}, "initial-state_part_in_r²SCAN_eV": 0.03, "final-state_part_in_r²SCAN_eV": -0.11}], "in_r²SCAN": {"bader_charge_without_and_with_the_hole_e": [-1.58, -1.43], "range_of_the_like_atoms'_initial-state_shifts_from_this_one_eV": [0.0, 0.19], "correction_for_the_hole's_images_already_included_eV": 0.0}}, {"line": "Al 2p3/2", "atom": "Al6", "which_is": "surface Al bonded to 6 Ru and 4 Al, and to Cl of the species", "atoms_like_it_with_itself": 1, "bond_lengths_ang": {"Ru": [2.49, 2.49, 2.55, 2.55, 2.64, 2.64], "Al": [2.8, 2.95, 2.99, 2.99], "species Cl": [2.54]}, "height_over_the_clean_face's_outermost_heavy_atom_ang": -0.1, "binding_energy_eV": {"r²SCAN": 72.18, "RPBE": 72.26, "PBEsol": 72.22}, "shifts": [{"from": "the substrate's own line", "eV": {"r²SCAN": 0.56, "RPBE": 0.55, "PBEsol": 0.55}, "initial-state_part_in_r²SCAN_eV": 0.74, "final-state_part_in_r²SCAN_eV": -0.18}], "in_r²SCAN": {"bader_charge_without_and_with_the_hole_e": [1.9, 0.55], "correction_for_the_hole's_images_already_included_eV": 0.0}}], "agreement_of_the_functionals": {"shifts_whose_sign_they_agree_on": 5, "shifts_whose_sign_they_disagree_on": 0, "other_shifts_within_0.1_eV_of_zero_in_one_or_more": 1, "their_mean_span": "0.18 eV, or 8% of the shifts' mean size"}, "clean_face's_top_atoms'_binding_energies_in_r²SCAN_eV": ["Ru bonded to 6 Al and 4 Ru, 0.0 Å deep: 278.53", "Al bonded to 6 Ru and 4 Al, 0.0 Å deep: 71.71", "Al bonded to 8 Ru and 6 Al, 2.1 Å deep: 71.68", "Ru bonded to 8 Al and 6 Ru, 2.1 Å deep: 278.81"], "structure": {"about": "In Å, with z along the outward normal. The atoms with lines are numbered, and the rest of the species and the slab's nearest atoms follow.", "cell_ang": [[11.907, 0.0, 0.0], [-5.954, 8.42, 0.0], [0.0, 0.0, 22.0]], "atoms": ["W1 0.00 0.00 0.00", "Cl2 0.00 1.79 -1.76", "Cl3 1.59 -1.18 -1.32", "Cl4 1.70 1.18 0.96", "Ru5 -1.44 2.62 -3.73", "Al6 0.00 0.42 -3.89", "Cl -1.58 -1.18 -1.33", "Cl -1.70 1.18 0.95", "Cl 0.00 -1.59 1.61", "Ru -1.54 -1.60 -3.68", "Ru 1.54 -1.60 -3.68", "Ru -1.50 0.50 -5.88", "Ru 1.50 0.50 -5.88", "Al -2.95 4.68 -3.79", "Al 0.00 2.62 -5.86", "Ru 1.44 2.62 -3.73", "Al -2.99 0.56 -3.81", "Al 0.00 4.77 -3.82", "Al -2.97 2.62 -5.86", "Al 0.00 -1.61 -5.83", "Al 2.99 0.56 -3.81", "Ru -1.49 4.72 -5.88", "Ru -4.49 2.62 -3.79"]}, "run_times": ["the ground state of a slab in VASP, in PBEsol and then RPBE and then r²SCAN (71 atoms): 1,741 s on 16 vCPUs (AMD EPYC).", "a core hole of a slab in VASP, in PBEsol and then RPBE and then r²SCAN, 6 runs (71 atoms): 1,882 to 3,667 s each on 16 vCPUs (AMD EPYC)."]}